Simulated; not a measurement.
{"formula": "CaYCo4Ge4", "space_group": "P4/mmm", "property": "electric field gradients and quadrupole couplings", "method": {"name": "r²SCAN", "program": "dft", "known_error": "In our tests on 74 crystals, none a known magnet or with a U, 83 quadrupole couplings lay typically 10% from the measured ones, but small ones can be far off, and in four salts with nearly degenerate d orbitals Fe's Mössbauer splittings were mostly 1.6 to 3 times too large."}, "notes": ["The gradients are for atoms at rest. Vzz is the tensor's principal value of largest size. A coupling is the size of eQVzz/h, for the isotope's tabulated quadrupole moment Q (Stone, IAEA, INDC(NDS)-0833, 2021). A site's number counts its element's sites in the structure's order.", "The gradients are those of the magnetic state, whose order, uneven filling of the orbitals or slight distortion can give a site a gradient or an asymmetry that the structure's symmetry forbids. Where it makes a site's atoms differ, the largest is given. An NQR line leaves out the hyperfine field of that order, which would split it.", "The remaining notes are on the crystal's structure and ground state.", "r²SCAN puts the magnetic metals Cr, Fe and Co too low in energy beside many of their compounds, so one that has been made can seem unstable, most of all where that element is among its competing phases."], "caution": "Some of these results are doubtful; see the notes after them.", "values": {"sites": {"Ca": {"Vzz_1e21_V_per_m2": -1.29, "asymmetry": 0.0, "isotope": "43Ca", "quadrupole_coupling_size_MHz": 1.28, "highest_NQR_line_MHz": 0.274}, "Y": {"Vzz_1e21_V_per_m2": -2.4, "asymmetry": 0.0}, "Co": {"Vzz_1e21_V_per_m2": -3.05, "asymmetry": 0.06, "Vzz_axis": "along c", "isotope": "59Co", "quadrupole_coupling_size_MHz": 31.0, "highest_NQR_line_MHz": 6.64}, "Ge1": {"Vzz_1e21_V_per_m2": 7.39, "asymmetry": 0.0, "isotope": "73Ge", "quadrupole_coupling_size_MHz": 35.0, "highest_NQR_line_MHz": 5.84}, "Ge2": {"Vzz_1e21_V_per_m2": 7.66, "asymmetry": 0.0, "isotope": "73Ge", "quadrupole_coupling_size_MHz": 36.3, "highest_NQR_line_MHz": 6.05}}}, "structure": {"cell": {"a": 3.957, "c": 10.155}, "sites": [["Ca", "1a", 0, 0, 0], ["Y", "1d", 0.5, 0.5, 0.5], ["Co", "4i", 0, 0.5, 0.2535], ["Ge", "2g", 0, 0, 0.3728], ["Ge", "2h", 0.5, 0.5, 0.1316]], "relaxed_in": "r²SCAN", "starting_structure": "a guess, made by putting other elements into a structure that a learned potential had relaxed, and scaling its cell"}, "ground_state": {"method": "r²SCAN", "program": "dft", "energy_above_hull_meV_per_atom": 6, "magnetic_order": "antiferromagnetic"}, "notes_on_the_results": {"notes": ["By Löwdin's projections, Co's d orbitals hold 7.95 electrons, and dxy + dx²−y² − (dxz + dyz)/2 − dz² is −0.16, with z along the axis of Vzz. These counts move charge from anions to cations, so they compare only between sites with like neighbours, and to about 0.03 electron. A positive imbalance makes Vzz more positive, but uneven p orbitals, which aren't counted, often outweigh it.", "At Ca, Y, Ge1 and Ge2, a coarser mesh of k-points may change the gradient by up to a quarter, or by 0.04 × 10²¹ V/m² where it is small.", "The remaining notes are on the crystal's structure and ground state.", "DFT often gives a metal weak moments that the real one lacks, so this one's may not be real."]}, "run_times": {"this_property": ["r²SCAN single point with electric field gradients, 2 runs (10 atoms, spin-polarised): 1.9 min (1,152 k-points) and 3.0 min (2,560 k-points) on 16 vCPUs (Intel Xeon).", "r²SCAN single point (10 atoms, 588 k-points, spin-polarised): 88 s on 16 vCPUs (Intel Xeon).", "Together these used 1.7 vCPU-hours."]}}